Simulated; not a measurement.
{"formula": "Mn3Sn", "space_group": "P6_3/mmc", "property": "the elastic constants, and the bulk, shear and Young's moduli", "method": {"name": "small strains, starting from the crystal as relaxed in AM05", "program": "VASP 6.6.1", "run_in": "AM05", "as_run": ["VASP strained the relaxed crystal, in AM05."], "in_general": "The cell is strained slightly along each independent direction, its atoms are relaxed, and the elastic constants are read from the stresses, in the ground state's own method and magnetic order. The moduli are Hill's means for a dense polycrystal at 0 K. They say how a perfect crystal gives at first, and nothing of when it yields or breaks. Our DFT code, VASP or ABINIT gives the forces and stresses, and our own scripts fit the constants to them. Outside our DFT code they also relax the atoms, and they correct VASP's stress for its cutoff.", "caveats": ["Real crystals have a little extra Mn on the Sn sites. This is the ideal Mn₃Sn."]}, "notes": ["VASP strained the relaxed crystal, in AM05."], "structure": {"cell": {"a": 5.35, "c": 4.265}, "sites": [["Mn", "6h", 0.8462, 0.6924, 0.25], ["Sn", "2c", "1/3", "2/3", 0.25]], "relaxed_in": "AM05", "starting_structure": "a measured one from the Crystallography Open Database"}, "values": {"bulk_modulus_in_GPa": 169, "shear_modulus_in_GPa": 65, "Young's_modulus_in_GPa": 174}, "notes_on_the_results": {"notes": ["Elastic constants in GPa (atoms relaxed under strains of about 2%, x along a and y in the plane of a and b): C₁₁ = 301, C₁₂ = 122, C₁₃ = 88.5, C₃₃ = 318, C₄₄ = 35.4.", "A polycrystal, by Hill's mean: bulk modulus 169 GPa, shear modulus 65.3 GPa, Young's modulus 174 GPa, Poisson's ratio 0.33."]}, "run_times": {"this_calculation": ["The learned potential PET-OMat, finite-difference Hessian to precondition DFT's relaxation, 5 runs (8 atoms): 8 to 9 s each on 4 vCPUs (Intel Xeon), summing to 44 s.", "VASP, AM05 relaxation in a fixed cell for the elastic constants, 5 runs (8 atoms, 2,704 k-points, spin-polarised): from 11 min (2 steps) to 6.1 h (6 steps) on 16 vCPUs, summing to 11 h.", "Together these used 178 vCPU-hours."]}}